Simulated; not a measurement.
{"formula": "LaAu2Al2", "space_group": "P4/nmm", "property": "Mössbauer parameters", "of": {"nucleus": "197Au"}, "method": {"name": "r²SCAN", "program": "dft", "known_error": "Those of linear gold(I) were 11 to 38% too small, and those of square-planar gold(III) up to 1.9 mm/s off, most of all where the measured one is near zero."}, "notes": ["Spin–orbit coupling is left out, which can move the gradients at and beside Au. In our tests it moved some heavy elements' by next to nothing, and Bi's in Bi₂Se₃ by over half.", "The line was fitted to shifts from −1.47 to +2.45 mm/s, so one outside that range may be further off."], "structure": {"origin_choice": 2, "cell": {"a": 4.457, "c": 10.473}, "sites": [["La", "2c", 0.25, 0.25, 0.2496], ["Au", "2a", 0.75, 0.25, 0], ["Au", "2c", 0.25, 0.25, 0.629], ["Al", "2b", 0.75, 0.25, 0.5], ["Al", "2c", 0.25, 0.25, 0.8714]], "relaxed_in": "r²SCAN", "starting_structure": "a calculated one, made by putting other elements into a structure from the Materials Project or the Crystallography Open Database and relaxing it with the learned potential PET-OMat"}, "values": {"sites": {"Au1": {"isomer_shift_mm_per_s": null, "quadrupole_splitting_mm_per_s": -1.24, "Vzz_1e21_V_per_m2": -11.7, "asymmetry": 0, "Vzz_axis": "along c"}, "Au2": {"isomer_shift_mm_per_s": null, "quadrupole_splitting_mm_per_s": 0.62, "Vzz_1e21_V_per_m2": 5.87, "asymmetry": 0, "Vzz_axis": "along c (towards a neighbouring Al)"}}}, "ground_state": {"method": "r²SCAN", "program": "dft", "energy_above_hull_meV_per_atom": 0, "magnetic_order": "none"}, "notes_on_the_results": {"notes": ["The parameters are for atoms at rest. Velocities are for the γ ray of 77.3 keV. The splitting has the sign of eQVzz, for the ground level's tabulated quadrupole moment Q of +547 mb (Stone, IAEA, INDC(NDS)-0833, 2021). A site's number counts its element's sites in the structure's order.", "At Au1 the isomer shift comes out as +4.24 mm/s.", "At Au2 the isomer shift comes out as +5.30 mm/s.", "By Löwdin's projections in the DFT code, Au1's d orbitals hold 9.59 electrons, and dxy + dx²−y² − (dxz + dyz)/2 − dz² is +0.02, with z along the axis of Vzz; Au2's d orbitals hold 9.52 electrons, and dxy + dx²−y² − (dxz + dyz)/2 − dz² is −0.01, with z along the axis of Vzz. These counts move charge from anions to cations, so they compare only between sites with like neighbours, and to about 0.03 electron. A positive imbalance makes Vzz more positive, but uneven p orbitals, which aren't counted, often outweigh it.", "The isomer shift is against a source in Pt, from the density at the nucleus by a straight line that is fitted to the measured shifts of 12 sites. It misses those by nearly a fifth of their range, so the shift isn't given as a value."]}, "run_times": {"this_property": ["r²SCAN single point with electric field gradients (10 atoms, 1,960 k-points): 69 s on 4 vCPUs (Intel Xeon).", "r²SCAN single point with electric field gradients on a coarser k-mesh as a check (10 atoms, 864 k-points): 37 s on 4 vCPUs (Intel Xeon).", "r²SCAN single point (10 atoms, 432 k-points): 21 s on 4 vCPUs (AMD EPYC).", "Together these used 8.5 vCPU-minutes."]}}